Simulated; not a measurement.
{"formula": "Mg14HfCu", "space_group": "Amm2", "property": "electric field gradients and quadrupole couplings", "method": {"name": "r²SCAN", "program": "dft", "known_error": "In our tests on 74 crystals, 83 quadrupole couplings of various elements lay typically 10% from the measured ones, and within 25% four times in five, though small ones can be far off."}, "notes": ["The gradients are for atoms at rest. Vzz is the tensor's principal value of largest size. A coupling is the size of eQVzz/h, for the isotope's tabulated quadrupole moment Q (Stone, IAEA, INDC(NDS)-0833, 2021). A site's number counts its element's sites in the structure's order.", "Spin–orbit coupling is left out, which can move the gradients at and beside Hf. In our tests it moved some heavy elements' by next to nothing, and Bi's in Bi₂Se₃ by over half."], "caution": "Some of these results are doubtful; see the notes after them.", "structure": {"cell": {"a": 10.019, "b": 6.148, "c": 11.113}, "sites": [["Mg", "2a", 0, 0, 0], ["Mg", "2a", 0, 0, 0.4979], ["Mg", "4c", 0.2474, 0, 0.6615], ["Mg", "4c", 0.2769, 0, 0.1499], ["Mg", "4d", 0, 0.2452, 0.2488], ["Mg", "4e", 0.5, 0.2394, 0.7625], ["Mg", "8f", 0.258, 0.2489, 0.4139], ["Hf", "2b", 0.5, 0, 0.5114], ["Cu", "2b", 0.5, 0, 0.9857]], "relaxed_in": "r²SCAN", "starting_structure": "a calculated one from the Alexandria database"}, "values": {"sites": {"Mg1": {"Vzz_1e21_V_per_m2": 0.39, "asymmetry": 0.08, "isotope": "25Mg", "quadrupole_coupling_size_MHz": 1.87, "highest_NQR_line_MHz": 0.56}, "Mg2": {"Vzz_1e21_V_per_m2": 0.55, "asymmetry": 0.01, "isotope": "25Mg", "quadrupole_coupling_size_MHz": 2.65, "highest_NQR_line_MHz": 0.796}, "Mg3": {"Vzz_1e21_V_per_m2": -0.61, "asymmetry": 0.05, "isotope": "25Mg", "quadrupole_coupling_size_MHz": 2.95, "highest_NQR_line_MHz": 0.885}, "Mg4": {"Vzz_1e21_V_per_m2": 0.29, "asymmetry": 0.46, "isotope": "25Mg", "quadrupole_coupling_size_MHz": 1.38, "highest_NQR_line_MHz": 0.399}, "Mg5": {"Vzz_1e21_V_per_m2": -0.31, "asymmetry": 0.44, "isotope": "25Mg", "quadrupole_coupling_size_MHz": 1.47, "highest_NQR_line_MHz": 0.426}, "Mg6": {"Vzz_1e21_V_per_m2": -1.62, "asymmetry": 0.02, "isotope": "25Mg", "quadrupole_coupling_size_MHz": 7.81, "highest_NQR_line_MHz": 2.34}, "Mg7": {"Vzz_1e21_V_per_m2": -0.61, "asymmetry": 0.56, "isotope": "25Mg", "quadrupole_coupling_size_MHz": 2.95, "highest_NQR_line_MHz": 0.838}, "Hf": {"Vzz_1e21_V_per_m2": 6.32, "asymmetry": 0.41, "isotope": "177Hf", "quadrupole_coupling_size_MHz": 515, "highest_NQR_line_MHz": 108}, "Cu": {"Vzz_1e21_V_per_m2": -3.9, "asymmetry": 0.16, "Vzz_axis": "along b (towards a neighbouring Hf)", "isotope": "63Cu", "quadrupole_coupling_size_MHz": 20.8, "highest_NQR_line_MHz": 10.4}}}, "ground_state": {"method": "r²SCAN", "program": "dft", "energy_above_hull_meV_per_atom": 85, "magnetic_order": "none"}, "notes_on_the_results": {"notes": ["By Löwdin's projections, Cu's d orbitals hold 9.81 electrons, and dxy + dx²−y² − (dxz + dyz)/2 − dz² is +0.04, with z along the axis of Vzz. These counts move charge from anions to cations, so they compare only between sites with like neighbours, and to about 0.03 electron. A positive imbalance makes Vzz more positive, but uneven p orbitals, which aren't counted, often outweigh it.", "At Mg1, Mg2, Mg3, Mg4, Mg5, Mg6, Mg7 and Hf, a coarser mesh of k-points may change the gradient by up to a quarter, or by 0.04 × 10²¹ V/m² where it is small.", "The remaining notes are on the crystal's structure and ground state.", "Learned potentials relaxed some other structures of this formula and put them higher, and DFT didn't calculate them, so one may still be lower."]}, "run_times": {"this_property": ["r²SCAN single point with electric field gradients, 2 runs (16 atoms): 25 s (320 k-points) and 61 s (648 k-points) on 16 vCPUs (Intel Xeon).", "r²SCAN single point (16 atoms, 847 k-points): 57 s on 16 vCPUs (AMD EPYC).", "Together these used 38 vCPU-minutes."]}}